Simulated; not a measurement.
{"formula": "CuZn2F8", "space_group": "C2/m", "property": "band gap", "method": {"name": "HSE06, without phonons or spin–orbit coupling", "program": "dft", "known_error": "In our tests HSE06 and r²SCAN disagreed on which magnets are half-metals, as on Co₂MnSi and Co₂FeSi, and we have no test of one spin's gap against measurement."}, "notes": ["HSE06 exaggerates a metal's splitting of the spins, and can make a half-metal of one that really has no such gap, or no moments.", "The calculation keeps the crystal's symmetry, so it could miss a gap that needs orbitals or charges to order, or atoms to pair.", "The remaining notes are on the crystal's structure and ground state.", "Without a U, r²SCAN can turn an insulating oxide or halide with moments into a metal.", "r²SCAN can give a metal moments that are too large, or that the real one lacks, and can choose the wrong order."], "caution": "The crystal's structure or ground state is in some doubt; see the notes after the results.", "structure": {"cell": {"a": 8.801, "b": 6.475, "c": 4.318, "beta": 90.92}, "sites": [["Cu", "2a", 0, 0, 0], ["Zn", "4i", 0.3754, 0, 0.7455], ["F", "4i", 0.1607, 0, 0.7293], ["F", "4i", 0.4034, 0, 0.26], ["F", "8j", 0.1077, 0.203, 0.2173]], "relaxed_in": "r²SCAN", "starting_structure": "a calculated one from the Alexandria database"}, "values": {"band_gap_eV": 0.0, "gap_of_one_spin_eV": 3.54}, "ground_state": {"method": "r²SCAN", "program": "dft", "energy_above_hull_meV_per_atom": 71, "band_gap_eV": 0.0, "magnetic_order": "ferromagnetic", "kind_of_order_is_decided_in_this_method": false}, "notes_on_the_results": {"notes": ["It is a half-metal in HSE06: the minority spin has a gap of 3.54 eV, with the Fermi level about 1.0 eV above the gap's lower edge.", "In r²SCAN it is a half-metal too.", "The remaining notes are on the crystal's structure and ground state.", "The magnetic order is undecided, since the lowest states are too close to rank with confidence.", "The ground state's Fermi level lies about 0.4 eV below a gap of about 0.7 eV, with 1 hole between them for every 11 atoms."]}, "run_times": {"this_property": ["HSE06 single point with band energies, 2 runs (11 atoms, 147 k-points, bands at 14 k-points, spin-polarised): 46 to 61 s each on 16 vCPUs (AMD EPYC).", "PBEsol+U single point, 6 runs (11 atoms, 36 k-points, spin-polarised): 6 to 10 s each on 4 vCPUs (AMD EPYC), summing to 47 s.", "PBEsol+U search for the lowest filling of the orbitals (11 atoms, 36 k-points, spin-polarised, light settings): 7 s on 4 vCPUs (AMD EPYC).", "Together these used 32 vCPU-minutes."]}}